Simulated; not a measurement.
{"series": "Core levels after adsorption of MeOH on metals with adsorbed O", "what_changes": "the metal, with its usual cover of O", "about": "These values are gathered from the members' own records, and the series may have further members that aren't given here. A pair of members is compared in the methods that have both. The methods disagree on it if two put it in opposite orders, each by more than any stated margin, and it's otherwise too close to tell if one is within that margin. Signs are counted likewise. A percentage is null where the mean size is within the margin. Agreement between methods doesn't show that they're right.", "quantities": [{"quantity": "O 1s binding energy from the Fermi level, in eV", "methods_and_checks": ["Plane-wave PAW DFT in VASP 6.6.1, as the difference of total energies with and without a core hole, corrected on a surface for the hole's periodic images. Each functional takes the same structure, which r²SCAN+rVV10 in our DFT code relaxed, mostly from a learned potential's proposal. Each element's binding energies are tied to one measured line, so the functionals' agreement on their size shows little, and it's their changes between members that test them. The runs have a frozen core, and on our test molecules r²SCAN's 2p shifts of Al, Si, P and S were on average 6 to 7% larger than all-electron PySCF's, by up to 0.6 eV, and some metals' were off by as large a share or more. A small shift whose initial- and final-state parts nearly cancel can be off by a larger one. A member with unlike atoms of an element gives the sort that its note names. Unless the quantity names an element, that atom can be of another element from one member to the next, as the one that binds comes first. Outside metals each face has its own zero, its vacuum level, so a change of binding energy between faces includes that of their potentials, and spectra wouldn't show it as it stands. Members can differ in their site and coverage, and their own records have the known errors."], "members": [{"member": "Mo(110), with half a layer of O in threefold hollows (2×1)", "note": "1s of O in MeOH, bonded to H and C, and to 2 Mo of the surface", "r²SCAN": 533.95, "RPBE": 533.88, "PBEsol": 533.92}, {"member": "Ru(0001), with a quarter layer of O in hcp hollows (2×2)", "note": "1s of O in MeOH, bonded to H and C, and to Ru of the surface", "r²SCAN": 533.25, "RPBE": 533.23, "PBEsol": 533.22}, {"member": "Ir(111), with a quarter layer of O in fcc hollows (2×2)", "note": "1s of O in MeOH, bonded to H and C, and to Ir of the surface", "r²SCAN": 533.01, "RPBE": 533.05, "PBEsol": 533.06}], "agreement": {"margin": 0.1, "all methods": {"on_each_member's_sign": {"agree": 3, "disagree": 0}, "on_each_pair's_order": {"agree": 3, "disagree": 0}}, "RPBE against r²SCAN": {"on_each_member's_sign": {"agree": 3, "disagree": 0}, "on_each_pair's_order": {"agree": 3, "disagree": 0}, "mean_difference": -0.0167, "mean_absolute_difference_as_percent_of_the_mean_size": 0.0, "mean_absolute_difference_in_changes_between_members_as_percent_of_their_mean_size": 11.7}, "PBEsol against r²SCAN": {"on_each_member's_sign": {"agree": 3, "disagree": 0}, "on_each_pair's_order": {"agree": 3, "disagree": 0}, "mean_difference": -0.00333, "mean_absolute_difference_as_percent_of_the_mean_size": 0.0, "mean_absolute_difference_in_changes_between_members_as_percent_of_their_mean_size": 8.5}}}, {"quantity": "shift from free MeOH's O bonded to H and C, in eV", "methods_and_checks": ["Plane-wave PAW DFT in VASP 6.6.1, as the difference of total energies with and without a core hole, corrected on a surface for the hole's periodic images. Each functional takes the same structure, which r²SCAN+rVV10 in our DFT code relaxed, mostly from a learned potential's proposal. Each element's binding energies are tied to one measured line, so the functionals' agreement on their size shows little, and it's their changes between members that test them. The runs have a frozen core, and on our test molecules r²SCAN's 2p shifts of Al, Si, P and S were on average 6 to 7% larger than all-electron PySCF's, by up to 0.6 eV, and some metals' were off by as large a share or more. A small shift whose initial- and final-state parts nearly cancel can be off by a larger one. A member with unlike atoms of an element gives the sort that its note names. Unless the quantity names an element, that atom can be of another element from one member to the next, as the one that binds comes first. Outside metals each face has its own zero, its vacuum level, so a change of binding energy between faces includes that of their potentials, and spectra wouldn't show it as it stands. Members can differ in their site and coverage, and their own records have the known errors."], "members": [{"member": "Mo(110), with half a layer of O in threefold hollows (2×1)", "note": "1s of O in MeOH, bonded to H and C, and to 2 Mo of the surface; counted from free MeOH's O bonded to H and C", "r²SCAN": -0.05, "RPBE": -0.3, "PBEsol": -0.11}, {"member": "Ru(0001), with a quarter layer of O in hcp hollows (2×2)", "note": "1s of O in MeOH, bonded to H and C, and to Ru of the surface; counted from free MeOH's O bonded to H and C", "r²SCAN": -0.64, "RPBE": -0.83, "PBEsol": -0.65}, {"member": "Ir(111), with a quarter layer of O in fcc hollows (2×2)", "note": "1s of O in MeOH, bonded to H and C, and to Ir of the surface; counted from free MeOH's O bonded to H and C", "r²SCAN": -0.38, "RPBE": -0.57, "PBEsol": -0.39}], "agreement": {"margin": 0.1, "all methods": {"on_each_member's_sign": {"agree": 2, "disagree": 0, "too_close_to_tell": 1}, "on_each_pair's_order": {"agree": 3, "disagree": 0}}, "RPBE against r²SCAN": {"on_each_member's_sign": {"agree": 2, "disagree": 0, "too_close_to_tell": 1}, "on_each_pair's_order": {"agree": 3, "disagree": 0}, "mean_difference": -0.21, "mean_absolute_difference_as_percent_of_the_mean_size": 58.9, "mean_absolute_difference_in_changes_between_members_as_percent_of_their_mean_size": 10.2}, "PBEsol against r²SCAN": {"on_each_member's_sign": {"agree": 2, "disagree": 0, "too_close_to_tell": 1}, "on_each_pair's_order": {"agree": 3, "disagree": 0}, "mean_difference": -0.0267, "mean_absolute_difference_as_percent_of_the_mean_size": 7.5, "mean_absolute_difference_in_changes_between_members_as_percent_of_their_mean_size": 8.5}}}, {"quantity": "C 1s binding energy from the Fermi level, in eV", "methods_and_checks": ["Plane-wave PAW DFT in VASP 6.6.1, as the difference of total energies with and without a core hole, corrected on a surface for the hole's periodic images. Each functional takes the same structure, which r²SCAN+rVV10 in our DFT code relaxed, mostly from a learned potential's proposal. Each element's binding energies are tied to one measured line, so the functionals' agreement on their size shows little, and it's their changes between members that test them. The runs have a frozen core, and on our test molecules r²SCAN's 2p shifts of Al, Si, P and S were on average 6 to 7% larger than all-electron PySCF's, by up to 0.6 eV, and some metals' were off by as large a share or more. A small shift whose initial- and final-state parts nearly cancel can be off by a larger one. A member with unlike atoms of an element gives the sort that its note names. Unless the quantity names an element, that atom can be of another element from one member to the next, as the one that binds comes first. Outside metals each face has its own zero, its vacuum level, so a change of binding energy between faces includes that of their potentials, and spectra wouldn't show it as it stands. Members can differ in their site and coverage, and their own records have the known errors."], "members": [{"member": "Mo(110), with half a layer of O in threefold hollows (2×1)", "note": "1s of C in MeOH, bonded to 3 H and O", "r²SCAN": 286.79, "RPBE": 286.7, "PBEsol": 286.58}, {"member": "Ru(0001), with a quarter layer of O in hcp hollows (2×2)", "note": "1s of C in MeOH, bonded to 3 H and O", "r²SCAN": 286.34, "RPBE": 286.31, "PBEsol": 286.16}, {"member": "Ir(111), with a quarter layer of O in fcc hollows (2×2)", "note": "1s of C in MeOH, bonded to 3 H and O", "r²SCAN": 286.03, "RPBE": 286.05, "PBEsol": 285.94}], "agreement": {"margin": 0.1, "all methods": {"on_each_member's_sign": {"agree": 3, "disagree": 0}, "on_each_pair's_order": {"agree": 3, "disagree": 0}}, "RPBE against r²SCAN": {"on_each_member's_sign": {"agree": 3, "disagree": 0}, "on_each_pair's_order": {"agree": 3, "disagree": 0}, "mean_difference": -0.0333, "mean_absolute_difference_as_percent_of_the_mean_size": 0.0, "mean_absolute_difference_in_changes_between_members_as_percent_of_their_mean_size": 14.5}, "PBEsol against r²SCAN": {"on_each_member's_sign": {"agree": 3, "disagree": 0}, "on_each_pair's_order": {"agree": 3, "disagree": 0}, "mean_difference": -0.16, "mean_absolute_difference_as_percent_of_the_mean_size": 0.1, "mean_absolute_difference_in_changes_between_members_as_percent_of_their_mean_size": 15.8}}}, {"quantity": "shift from free MeOH's C bonded to 3 H and O, in eV", "methods_and_checks": ["Plane-wave PAW DFT in VASP 6.6.1, as the difference of total energies with and without a core hole, corrected on a surface for the hole's periodic images. Each functional takes the same structure, which r²SCAN+rVV10 in our DFT code relaxed, mostly from a learned potential's proposal. Each element's binding energies are tied to one measured line, so the functionals' agreement on their size shows little, and it's their changes between members that test them. The runs have a frozen core, and on our test molecules r²SCAN's 2p shifts of Al, Si, P and S were on average 6 to 7% larger than all-electron PySCF's, by up to 0.6 eV, and some metals' were off by as large a share or more. A small shift whose initial- and final-state parts nearly cancel can be off by a larger one. A member with unlike atoms of an element gives the sort that its note names. Unless the quantity names an element, that atom can be of another element from one member to the next, as the one that binds comes first. Outside metals each face has its own zero, its vacuum level, so a change of binding energy between faces includes that of their potentials, and spectra wouldn't show it as it stands. Members can differ in their site and coverage, and their own records have the known errors."], "members": [{"member": "Mo(110), with half a layer of O in threefold hollows (2×1)", "note": "1s of C in MeOH, bonded to 3 H and O; counted from free MeOH's C bonded to 3 H and O", "r²SCAN": -0.62, "RPBE": -0.84, "PBEsol": -0.74}, {"member": "Ru(0001), with a quarter layer of O in hcp hollows (2×2)", "note": "1s of C in MeOH, bonded to 3 H and O; counted from free MeOH's C bonded to 3 H and O", "r²SCAN": -0.95, "RPBE": -1.11, "PBEsol": -1.02}, {"member": "Ir(111), with a quarter layer of O in fcc hollows (2×2)", "note": "1s of C in MeOH, bonded to 3 H and O; counted from free MeOH's C bonded to 3 H and O", "r²SCAN": -0.76, "RPBE": -0.91, "PBEsol": -0.81}], "agreement": {"margin": 0.1, "all methods": {"on_each_member's_sign": {"agree": 3, "disagree": 0}, "on_each_pair's_order": {"agree": 2, "disagree": 0, "too_close_to_tell": 1}}, "RPBE against r²SCAN": {"on_each_member's_sign": {"agree": 3, "disagree": 0}, "on_each_pair's_order": {"agree": 2, "disagree": 0, "too_close_to_tell": 1}, "mean_difference": -0.177, "mean_absolute_difference_as_percent_of_the_mean_size": 22.7, "mean_absolute_difference_in_changes_between_members_as_percent_of_their_mean_size": 21.2}, "PBEsol against r²SCAN": {"on_each_member's_sign": {"agree": 3, "disagree": 0}, "on_each_pair's_order": {"agree": 2, "disagree": 0, "too_close_to_tell": 1}, "mean_difference": -0.08, "mean_absolute_difference_as_percent_of_the_mean_size": 10.3, "mean_absolute_difference_in_changes_between_members_as_percent_of_their_mean_size": 21.2}}}, {"quantity": "shift from the substrate's own line, of a surface atom that the species has changed, in eV", "methods_and_checks": ["Plane-wave PAW DFT in VASP 6.6.1, as the difference of total energies with and without a core hole, corrected on a surface for the hole's periodic images. Each functional takes the same structure, which r²SCAN+rVV10 in our DFT code relaxed, mostly from a learned potential's proposal. Each element's binding energies are tied to one measured line, so the functionals' agreement on their size shows little, and it's their changes between members that test them. The runs have a frozen core, and on our test molecules r²SCAN's 2p shifts of Al, Si, P and S were on average 6 to 7% larger than all-electron PySCF's, by up to 0.6 eV, and some metals' were off by as large a share or more. A small shift whose initial- and final-state parts nearly cancel can be off by a larger one. A member with unlike atoms of an element gives the sort that its note names. Unless the quantity names an element, that atom can be of another element from one member to the next, as the one that binds comes first. Outside metals each face has its own zero, its vacuum level, so a change of binding energy between faces includes that of their potentials, and spectra wouldn't show it as it stands. Members can differ in their site and coverage, and their own records have the known errors."], "members": [{"member": "Mo(110), with half a layer of O in threefold hollows (2×1)", "note": "3d5/2 of surface Mo bonded to 2 O and 10 Mo, and to O of the species", "r²SCAN": 0.47, "RPBE": 0.42, "PBEsol": 0.42}, {"member": "Ru(0001), with a quarter layer of O in hcp hollows (2×2)", "note": "3d5/2 of surface Ru bonded to 9 Ru, and to O of the species", "r²SCAN": -0.29, "RPBE": -0.28, "PBEsol": -0.24}, {"member": "Ir(111), with a quarter layer of O in fcc hollows (2×2)", "note": "4f7/2 of surface Ir bonded to 9 Ir, and to O of the species", "r²SCAN": -0.34, "RPBE": -0.35, "PBEsol": -0.33}], "agreement": {"margin": 0.1, "all methods": {"on_each_member's_sign": {"agree": 3, "disagree": 0}, "on_each_pair's_order": {"agree": 2, "disagree": 0, "too_close_to_tell": 1}}, "RPBE against r²SCAN": {"on_each_member's_sign": {"agree": 3, "disagree": 0}, "on_each_pair's_order": {"agree": 2, "disagree": 0, "too_close_to_tell": 1}, "mean_difference": -0.0167, "mean_absolute_difference_as_percent_of_the_mean_size": 6.4, "mean_absolute_difference_in_changes_between_members_as_percent_of_their_mean_size": 7.4}, "PBEsol against r²SCAN": {"on_each_member's_sign": {"agree": 3, "disagree": 0}, "on_each_pair's_order": {"agree": 2, "disagree": 0, "too_close_to_tell": 1}, "mean_difference": 0.00333, "mean_absolute_difference_as_percent_of_the_mean_size": 10.0, "mean_absolute_difference_in_changes_between_members_as_percent_of_their_mean_size": 12.3}}}]}